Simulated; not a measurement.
{"material": "amorphous Zr oxynitride with 50% N", "nominal_atomic_percent": {"N": 30.77, "O": 30.77, "Zr": 38.46}, "how_its_cells_were_made": "The learned potential PET-MAD-S 1.6 cooled 6 melts of about 104 atoms (starting temperature 3600 to 4400 K) at 87 to 870 K/ps, with its pressure corrected to DFT's, to 45% of their starting temperature, and then to 300 K in a few ps. VASP, in r²SCAN+rVV10 without spin, then relaxed each glass's atoms and volume at 0 K. Springs kept the hot anions from pairing. So fast a quench leaves more disorder than a real glass has, and the composition may really crystallise or unmix.", "cells": 6, "density": {"method": "The volume that VASP's r²SCAN+rVV10 gave after the learned potential's quench.", "known_error": "It was 4% from the measured density (root mean square) in 45 oxide glasses and dense films.", "g_per_cm3": 5.56}, "thermal_conductivity": {"method": "Calculated by the harmonic theory of Allen and Feldman, in r²SCAN+rVV10 without spin, by our plane-wave PAW DFT code. That relaxed each cell's atoms again at its volume, to 0.003 eV/Å, and found its force constants by perturbation theory, at 500 eV and Γ. They were interpolated to 4×4×4 wavevectors, with the long-ranged forces of the Born charges. A mode's diffusivity sums its couplings to the others by the heat flux, and we gave that sum's delta function a Gaussian's standard deviation of 1.1 meV, which is four spacings of the lower half of the modes. The modes have Bose–Einstein statistics, and the structure is frozen at every temperature. Anharmonicity, the long free paths of sound waves, any electrons' heat and a film's interfaces are left out.", "known_error": "It usually reads low, and it failed its check on films. For about 55 bulk oxide glasses at room temperature, it gave a median 0.8 of the measured value, and 0.65 to 1.1 for eight in ten. About a quarter of those were measured as diffusivities, which we multiplied by our own heat capacities. For 19 oxide and nitride films the median was 0.8 too, but that range was 0.5 to 1.6, and it predicted the changes between one laboratory's films no better than assuming none. In–Zn and In–Ga–Zn oxides read 0.45 to 0.75, and no oxide of Hf or Zr could be checked. Other temperatures are nearly unchecked, and the cold values can be much lower still, as Si₃N₄'s was at 100 K.", "numerical_tests": "In tests on three to fourteen oxide cells each, other k-points, a higher cutoff or HSE06 moved the value at 300 K by under 2%. Twice the atoms moved Al₂O₃'s by 2%, and SiO₂'s by −1 ± 8%. VASP's force constants, with our own sum, agreed within 3% in two cells.", "cautions": ["Some of these results are doubtful; see the notes after them."], "at_300_k_w_per_m_k": 0.998, "its_standard_error_over_the_cells": 0.02, "by_cell_at_300_k_w_per_m_k": {"1": 0.941, "2": 1.02, "3": 0.954, "4": 1.02, "5": 1.03, "6": 1.02}, "thermal_diffusivity_at_300_k_mm2_per_s": 0.42, "by_temperature_w_per_m_k": {"100 K": 0.487, "150 K": 0.688, "200 K": 0.83, "250 K": 0.929, "300 K": 0.998, "400 K": 1.08, "500 K": 1.13, "600 K": 1.16}, "notes_on_the_results": {"cautions": ["In cells 3 and 5, the Bragg reflections are near or over our limit for a glass, so there may be some crystalline order.", "In cell 2, some interpolated modes away from Γ are imaginary, and are left out."]}}, "minimum_thermal_conductivity": {"method": "Cahill and Pohl's formula, for comparison, with the speeds of sound from Voigt's averages of VASP's r²SCAN+rVV10 elastic constants. For those a learned potential proposed how the ions follow a strain.", "known_error": "For about 75 oxides and nitrides, the value at 300 K was a median 1.0 times the measured one, and 0.7 to 1.6 for eight in ten. Such cells' Young's moduli average about a fifth under the measured ones, so the speeds are probably a tenth low.", "longitudinal_and_transverse_speeds_km_per_s": [6.09, 3.19], "at_300_k_w_per_m_k": 1.1, "at_high_temperature_w_per_m_k": 1.2}, "thermodynamics": {"method": "Our harmonic sums over the same r²SCAN+rVV10 modes of our DFT code, at constant volume.", "known_error": "They weren't checked against measurements. They leave out anharmonicity, expansion, the glass transition and the configurational entropy.", "heat_capacity_j_per_g_k": {"100 K": 0.166, "150 K": 0.26, "200 K": 0.334, "250 K": 0.387, "300 K": 0.426, "400 K": 0.476, "500 K": 0.503, "600 K": 0.52}, "vibrational_entropy_at_300_k_j_per_k_and_mole_of_atoms": 19.0, "zero_point_energy_mev_per_atom": 68.3}, "vibrations": {"method": "Our sums over the same harmonic r²SCAN+rVV10 modes and Allen–Feldman diffusivities of our DFT code, with the cells pooled. A participation ratio is 1 where all atoms share a mode's energy equally.", "known_error": "They weren't checked against measurements. In four cells of various glasses, VASP's wavenumbers agreed within about 5 cm⁻¹ (root mean square). So small a cell describes the lowest band poorly, and overstates a localised mode's participation ratio.", "columns": ["per cent of the modes", "their mean diffusivity in mm²/s", "per cent of the conductivity at 300 K", "their mean participation ratio at Γ", "per cent of the infrared intensity at Γ, by the Born charges of every cell"], "by_wavenumber_per_cm": {"0 to 50": [1.0, 1.44, 4.4, 0.23, 0.1], "50 to 100": [5.4, 0.686, 11.6, 0.29, 0.7], "100 to 150": [9.3, 0.529, 15.0, 0.3, 1.7], "150 to 200": [9.8, 0.491, 14.2, 0.34, 3.1], "200 to 250": [8.7, 0.45, 11.2, 0.38, 5.3], "250 to 300": [8.7, 0.392, 9.3, 0.41, 9.4], "300 to 350": [7.9, 0.326, 6.7, 0.42, 15.3], "350 to 400": [7.5, 0.327, 5.9, 0.37, 16.2], "400 to 450": [7.7, 0.35, 6.0, 0.35, 14.7], "450 to 500": [7.3, 0.317, 4.8, 0.33, 12.3], "500 to 550": [7.0, 0.288, 3.8, 0.32, 8.2], "550 to 600": [5.2, 0.271, 2.4, 0.29, 5.3], "600 to 650": [3.3, 0.237, 1.2, 0.28, 2.0], "650 to 700": [3.8, 0.301, 1.6, 0.29, 1.8], "700 to 750": [3.4, 0.283, 1.2, 0.22, 1.8], "750 to 800": [2.7, 0.182, 0.6, 0.13, 1.1], "800 to 850": [1.0, 0.104, 0.1, 0.06, 1.0], "850 to 900": [0.2, 0.035, 0.0, 0.03, 0.2]}}, "dielectric_response": {"method": "Perturbation theory in r²SCAN+rVV10 by our DFT code, on a shifted 2×2×2 mesh, with the ions' part from the harmonic modes at Γ. One soft mode can dominate that part in a cell, so these are medians over every cell.", "known_error": "These weren't themselves checked against measurements. In 356 oxide cells both constants were a median 2% above those of a method in VASP, whose static constant erred by about 25% against measured oxides. That one was 1.6 to 1.8 times too high for five of nine films with much La or Zr, and only 0.4 to 0.6 of the four highest measured constants, those of Nb₂O₅, SrTa₂O₆, LaLuO₃ and a bismuth borate.", "electronic_dielectric_constant": 6.58, "static_dielectric_constant": 30.7, "mean_born_charges_e": {"N": -3.5, "O": -2.84, "Zr": 5.08}}, "notes_on_the_results": {"remarks": ["5 of the 6 melts showed Bragg peaks at first, and ended amorphous only when cooled again, faster."]}, "run_times": ["r²SCAN+rVV10 relaxation, perturbation theory with a field and Allen–Feldman sums in our DFT code, 6 runs (104 atoms): 564 to 718 s each on 16 vCPUs (AMD EPYC)."]}